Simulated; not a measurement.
{"formula": "CdCr2Se4", "space_group": "Fd-3m", "property": "the elastic constants, and the bulk, shear and Young's moduli", "method": {"name": "small strains, starting from the crystal as relaxed in vdW-DF3-opt2", "program": "VASP 6.6.1", "run_in": "vdW-DF3-opt2", "as_run": ["VASP strained the relaxed crystal, in vdW-DF3-opt2."], "in_general": "The cell is strained slightly along each independent direction, its atoms are relaxed, and the elastic constants are read from the stresses, in the ground state's own method and magnetic order. The moduli are Hill's means for a dense polycrystal at 0 K. They say how a perfect crystal gives at first, and nothing of when it yields or breaks. Our DFT code, VASP or ABINIT gives the forces and stresses, and our own scripts fit the constants to them. Outside our DFT code they also relax the atoms, and they correct VASP's stress for its cutoff."}, "notes": ["VASP strained the relaxed crystal, in vdW-DF3-opt2."], "structure": {"origin_choice": 2, "cell": {"a": 10.766}, "sites": [["Cd", "8a", 0.125, 0.125, 0.125], ["Cr", "16d", 0.5, 0.5, 0.5], ["Se", "32e", 0.2652, 0.2652, 0.2652]], "relaxed_in": "vdW-DF3-opt2", "starting_structure": "a measured one from the Crystallography Open Database"}, "values": {"bulk_modulus_in_GPa": 72, "shear_modulus_in_GPa": 24, "Young's_modulus_in_GPa": 66}, "notes_on_the_results": {"notes": ["Elastic constants in GPa (atoms relaxed under strains of about 1%): C₁₁ = 92.6, C₁₂ = 61.5, C₄₄ = 32.8.", "A polycrystal, by Hill's mean: bulk modulus 71.9 GPa, shear modulus 24.3 GPa, Young's modulus 65.6 GPa, Poisson's ratio 0.35."]}, "run_times": {"this_calculation": ["The learned potential PET-OMat, finite-difference Hessian to precondition DFT's relaxation, 3 runs (14 atoms): 8 to 10 s each on 4 vCPUs (AMD EPYC), summing to 27 s.", "VASP, vdW-DF3-opt2 relaxation in a fixed cell for the elastic constants, 3 runs (14 atoms, 8×8×8 k-mesh, spin-polarised): from 8.4 min (2 steps) to 35 min (3 steps) on 16 vCPUs, summing to 75 min.", "Together these used 20 vCPU-hours."]}}